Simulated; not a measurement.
{"formula": "KTlCr2O8", "space_group": "P-3", "property": "spin–orbit splittings at the band edges", "method": {"name": "r²SCAN with spin–orbit coupling", "program": "dft", "known_error": "In our tests on 11 semiconductors with no atom heavier than tellurium, r²SCAN's split-off energies were typically 5% under the measured ones (in Carrier and Wei, arXiv:cond-mat/0403409), while its gaps are usually too narrow, and its spin splittings have had only one test against measurement (Sakano et al., arXiv:1205.3005)."}, "notes": ["The bands, and so the gap, were made self-consistent with spin–orbit coupling, with no atom moved.", "The crystal has an inversion, which with time reversal keeps every level twofold, so no band's spins are split.", "Coordinates of k are in the reciprocal axes of the conventional cell.", "The remaining notes are on the crystal's structure and ground state.", "The gap in r²SCAN is typically 20 to 30% too narrow, by our tests."], "structure": {"cell": {"a": 5.272, "c": 7.772}, "sites": [["K", "1a", 0, 0, 0], ["Tl", "1b", 0, 0, 0.5], ["Cr", "2d", "1/3", "2/3", 0.2522], ["O", "2d", "1/3", "2/3", 0.047], ["O", "6g", 0.0567, 0.3504, 0.3192]], "relaxed_in": "r²SCAN", "starting_structure": "a calculated one from the Alexandria database"}, "values": {"r²SCAN_gap_without_the_coupling_eV": 2.42, "r²SCAN_gap_with_the_coupling_eV": 2.41, "valence_top_at": "A", "conduction_bottom_at": "near k = (0.67, −0.33, 0.25)", "valence_spin_splitting_meV": 0, "valence_spin_splitting_coefficient_α_eV_Å": 0, "conduction_spin_splitting_meV": 0, "conduction_spin_splitting_coefficient_α_eV_Å": 0}, "ground_state": {"method": "r²SCAN", "program": "dft", "energy_above_hull_meV_per_atom": 10, "magnetic_order": "none"}, "notes_on_the_results": {"notes": ["Without the coupling, neither edge is a threefold level that lies clear of the other bands, so no split-off energy is given."]}, "run_times": {"this_property": ["r²SCAN+SOC single point with band energies (12 atoms, 48 k-points, with a search for the band edges over many further k-points): 7 s on 16 vCPUs (Intel Xeon)."]}}